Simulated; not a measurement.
{"formula": "Cu3In", "space_group": "I4/mmm", "property": "orbital make-up of the electronic states", "method": {"name": "r²SCAN, with Löwdin's projections of the states", "program": "our DFT code", "known_error": "In our tests on 61 crystals, our DFT code and VASP agreed within 0.05 eV on a centre and 1 point on a share nine times in ten, but another choice of orbitals often changes a share by 10 to 60% of itself, and typically moves a centre by 0.1 eV, or by 0.3 for an early metal's d and 0.7 for a metal's p."}, "notes": ["Our DFT code projects the states on free atoms' orbitals, made orthogonal by Löwdin's method, and our own script averages over energy, so counts and shares are approximate.", "A shell's centre is the mean energy of the middle 80% of its filled states, over all its element's atoms, and its marks are the means around their 10% and 90% points. Its count includes its share of the bonds, so a formally empty shell has one too.", "Energies are from the Fermi level, and states are counted down to −12 eV, or −17 for In 5s and In 5p. A shell may have gaps between its marks, so its centre is a mean and needn't be a level. Weight in a distant band can pull a mark far out, and the centre too.", "Densities of states are of both spins, and are converged to about 5%, except beside narrow peaks and in dips. Those at the Fermi level are averaged over about 0.1 eV, so beside a steep edge they take in its tail.", "The rest of the states lies in shells that aren't named, such as most elements' outer s, or in no orbital, as between the atoms. Most metals' empty p shells aren't projected on, so their neighbours' counts and shares take in part of that weight.", "These states are calculated without spin–orbit coupling, which would split In 5p."], "caution": "The crystal's structure or ground state is in some doubt; see the notes after the results.", "structure": {"cell": {"a": 3.875, "c": 7.36}, "sites": [["Cu", "2a", 0, 0, 0], ["Cu", "4d", 0, 0.5, 0.25], ["In", "2b", 0, 0, 0.5]], "relaxed_in": "r²SCAN", "starting_structure": "a guess, made by putting other elements into another crystal's structure, and relaxing or resizing it with learned potentials"}, "values": {"filled_shells": {"Cu 3d": {"electrons_per_atom": 9.8, "centre_eV": -3.25, "lower_mark_eV": -4.4, "upper_mark_eV": -2.3}, "In 5s": {"electrons_per_atom": 1.3, "centre_eV": -6.6, "lower_mark_eV": -9.3, "upper_mark_eV": -1.4}, "In 5p": {"electrons_per_atom": 2.8, "centre_eV": -3.78, "lower_mark_eV": -7.2, "upper_mark_eV": -0.6}}, "states_at_the_fermi_level_per_eV_per_atom": 0.26, "mean_states_per_eV_per_atom_in_ranges_from_the_fermi_level": {"−1.5 to 0 eV": 0.34, "−0.3 to 0 eV": 0.29, "0 to 0.3 eV": 0.26, "0 to 1.5 eV": 0.22}, "shares_at_the_fermi_level_percent": {"In 5p": 41, "Cu 3d": 23, "In 5s": 7, "the rest": 28}, "states_at_the_fermi_level_per_eV_per_atom_of_its_element": {"Cu 3d": 0.082, "In 5s": 0.079, "In 5p": 0.44}}, "ground_state": {"method": "r²SCAN", "program": "our DFT code", "energy_above_hull_meV_per_atom": 44, "magnetic_order": "none"}, "notes_on_the_results": {"notes": ["Within 1.5 eV of the Fermi level the density of states, per eV and atom and averaged over about 0.1 eV, is highest (0.41) at −1.40 eV. Within 1.5 eV of the Fermi level it is lowest (0.19) at +0.95 eV.", "The remaining notes are on the crystal's structure and ground state.", "Another structure of this formula, one from the Materials Project in space group P6_3/mmc, lies 23 meV per atom below the crystal."]}, "run_times": {"this_property": ["Our DFT code, r²SCAN single point with density of states (4 atoms, 10×10×10 k-mesh, 19×19×19 k-mesh for the density of states): 26 s on 4 vCPUs (Intel Xeon)."]}}